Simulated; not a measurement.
{"formula": "Ag2CuAsO4", "space_group": "P1", "property": "Bader charges", "method": {"name": "r²SCAN, with Bader's analysis of the density", "program": "our DFT code", "known_error": "In our tests on over 100 crystals, our DFT code's and VASP's mean charges of an element differed by 0.01 e in the median, and by about 0.3 e at most, in perchlorates, where our DFT code's match a calculation with all the electrons."}, "notes": ["A Bader charge is not an oxidation state: in a salt it's usually smaller, and in an alloy it also counts how the atoms share the space.", "Our own script averages the atoms' charges, and gives any maximum of the density on a bond between two like atoms of a non-metal or metalloid to those atoms.", "The remaining notes are on the crystal's structure and ground state.", "r²SCAN binds monovalent Cu in oxides too weakly against divalent Cu and the metal, by about 0.1 eV for each Cu atom in our test against measurement. So it makes Cu₂O unstable against CuO and Cu, though the real one is stable.", "r²SCAN puts Cu's and Ag's filled d levels too high, so such a compound's gap is typically 0.8 to 1.5 eV too narrow, and can close."], "values": {"mean_charges_e": {"Ag": 0.58, "Cu": 0.83, "As": 2.75, "O": -1.19}, "mean_basin_volumes_Å3": {"Ag": 18.5, "Cu": 11.3, "As": 7.6, "O": 13.0}}, "structure": {"cell": {"a": 4.998, "b": 5.058, "c": 5.294, "alpha": 63.7, "beta": 64.95, "gamma": 85.22}, "sites": [["Ag", "1a", 0, 0, 0], ["Ag", "1a", 0.1661, 0.7502, 0.5344], ["Cu", "1a", 0.3814, 0.6061, 0.9755], ["As", "1a", 0.7407, 0.3126, 0.4837], ["O", "1a", 0.0924, 0.2628, 0.2618], ["O", "1a", 0.5272, 0.9908, 0.6308], ["O", "1a", 0.6147, 0.5976, 0.2576], ["O", "1a", 0.753, 0.3794, 0.7667]], "relaxed_in": "r²SCAN", "starting_structure": "a calculated one from the Alexandria database"}, "ground_state": {"method": "r²SCAN", "program": "our DFT code", "energy_above_hull_meV_per_atom": 71, "magnetic_order": "none"}, "run_times": {"this_property": ["Our DFT code, r²SCAN single point with Bader charges (8 atoms, 392 k-points): 14 s on 16 vCPUs (AMD EPYC)."]}}